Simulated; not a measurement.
{"material": "I4/mcm Ta₅Ge₃(110) on R-3m Pt₂Te₃(0001)", "family": "joints between two conductors", "design": {"substrate": "Pt2Te3", "film": "Ta5Ge3", "fit": 1}, "method": "One abrupt interface between two stoichiometric slabs in vacuum, at 0 K, with the film strained to the substrate. Indices are on the axes of each space group's standard setting. Each crystal was relaxed beforehand in r²SCAN+rVV10 in VASP. The learned potential PET-MAD ranked its faces and endings, and with D3 chose the arrangement, and but for magnetic metals and some other magnets set the film's thinning and inner displacements and each slab's far face, which DFT holds as they are. r²SCAN+rVV10 in our DFT code (PAW, 480 eV, dipole correction) relaxed up to 6 Å on each side of the interface, and the same atoms of each slab alone, for up to three pairs of endings. The values are those of the pair with the highest work of separation less the cost of its two cuts, which is the potential's less what the bare slabs gain in DFT.", "check_against_measurements": {"summary": "The works were compared with published values for 30 pairs. The 6 pairs of solid elements, whose values rest on estimated surface energies, were 0.27 J/m² off (root mean square), but the 24 of a metal on a carbide, nitride or boride, mostly measured as liquid drops and then raised by 28% (the median by which the solid metals' calculated surface energies exceed their liquids' measured surface tensions), were 1.3 J/m² too high on average, and their differences hardly beat predicting none (1.15 against 1.26 J/m²). The work functions of 41 faces, nearly all of elements, were 0.31 eV off, and 0.11 eV too low on average. Works between other compounds, and the distance, are unchecked. About a fifth of the library was added after this comparison: most of its magnets, ordered alloys and semimetals, every crystal of over 24 atoms, and those with Pr, Nd or a noble gas.", "properties": {"work of separation": {"bar": "missed, with an error in a change of 1.18 J/m², against a bar of 0.45 and 1.44 for predicting no change", "least_change_taken_as_resolved": "1.45 J/m²"}, "contact potential": {"bar": "missed, with an error in a change of 0.41 eV, against a bar of 0.30 and 0.82 for predicting no change", "least_change_taken_as_resolved": "0.45 eV"}}}, "warnings": ["Nothing tests whether the two crystals would react, or whether this interface could be grown. Other faces, endings or oxygen contents can give very different values."], "substrate": {"formula": "Pt2Te3", "space_group": "R-3m", "lattice_lengths_A": [4.014, 4.014, 51.778], "face": "(0001)", "cells_in_the_ending": 1, "outer_planes_before_relaxing": "Te, Pt at 1.4 Å, Te at 2.7 Å", "bare_work_function_eV": 4.67}, "film": {"formula": "Ta5Ge3", "space_group": "I4/mcm", "lattice_lengths_A": [10.078, 10.078, 5.142], "face": "(110)", "cells_in_the_ending": 1, "outer_planes_before_relaxing": "Ta₂Ge, Ta₂ at 1.1 Å, Ta₂Ge₂ at 2.5 Å", "note": "The lattice lengths are the unstrained crystal's, and the bare levels the strained film's.", "bare_work_function_eV": 4.1}, "fit": "3 cells of Ta₅Ge₃(110) on 8 of Pt₂Te₃(0001), with [1-1-3] along [41-50], in 111.6 Å² and 176 atoms; the film is strained by +4.1% and −2.5% in the plane and +0.0% along its normal", "values": {"work_of_separation_J_per_m2": 1.81, "shortest_distance_across_A": 2.68, "contact_potential_eV": -0.57}, "standard_errors": {}, "definitions": {"work_of_separation_J_per_m2": "The energy to part the interface into two relaxed slabs, with the film still strained.", "shortest_distance_across_A": "The shortest distance between an atom of the substrate and one of the film.", "contact_potential_eV": "The film's work function less the substrate's, on the bare faces that join."}, "search": ["the learned potential PET-MAD, with D3's dispersion, relaxed 30 placings of 3 pairs of endings, and has a work of separation of 2.14 J/m² for this one", "Pt₂Te₃ ends, before relaxing and in one cell of its face, in Te, Pt at 1.4 Å, Te at 2.7 Å", "Ta₅Ge₃ ends, before relaxing and in one cell of its face, in Ta₂Ge, Ta₂ at 1.1 Å, Ta₂Ge₂ at 2.5 Å"], "other_endings": ["in the same DFT with Ta₅Ge₃ ending in Ge, Ta₂Ge at 1.1 Å, Ta₂ at 2.1 Å, which ranks 0.65 J/m² behind: contact potential +0.13 eV and work of separation 1.09 J/m² (its joined cell's furthest atom, of Ge, moved 0.34 Å)", "in the same DFT with Ta₅Ge₃ ending in Ge₂, Ta₂Ge at 1.1 Å, Ta₂ at 2.1 Å, which ranks 1.06 J/m² behind: contact potential +0.31 eV and work of separation 0.74 J/m² (its joined cell's furthest atom, of Te, moved 0.23 Å)"], "bonding": "shortest distance across 2.68 Å (Ge–Te, the film's atom first); contacts within 1.17 times their covalent radii and 0.7 Å of both atoms' shortest: Ge–Te 1.8 per nm² at 2.68–2.69 Å, Ta–Te 18.8 per nm² at 2.74–3.53 Å, Ta–Pt 2.7 per nm² at 3.47–3.50 Å", "structure": {"cell_A": [[-2.007, 10.428, 0.0], [-10.034, -3.476, 0.0], [0.0, 0.0, 43.2]], "symbols": "Te Pt Te Te Pt Pt Te Te Pt Te Te Pt Te Te Pt Pt Te Te Pt Te Te Pt Te Te Pt Pt Te Te Pt Te Te Pt Te Te Pt Pt Te Te Pt Te Te Pt Te Te Pt Pt Te Te Pt Te Te Pt Te Te Pt Pt Te Te Pt Te Te Pt Te Te Pt Pt Te Te Pt Te Te Pt Te Te Pt Pt Te Te Pt Te Ge Ge Ta Ta Ge Ta Ta Ta Ta Ge Ge Ta Ta Ge Ta Ta Ge Ge Ta Ta Ge Ta Ta Ta Ta Ge Ge Ta Ta Ge Ta Ta Ge Ge Ta Ta Ge Ta Ta Ta Ta Ge Ge Ta Ta Ge Ta Ta Ge Ge Ta Ta Ge Ta Ta Ta Ta Ge Ge Ta Ta Ge Ta Ta Ge Ge Ta Ta Ge Ta Ta Ta Ta Ge Ge Ta Ta Ge Ta Ta Ge Ge Ta Ta Ge Ta Ta Ta Ta Ge Ge Ta Ta Ge Ta Ta", "substrate_atoms": 80, "positions_from_the_learned_potential_A": [[-8.04, 2.31, 6.62], [-6.03, 1.15, 8.01], [-8.04, -0.0, 9.39], [-8.03, 2.32, 12.09], [-6.02, 1.16, 13.29], [-6.02, 3.48, 14.76], [-8.03, 2.32, 15.96], [-6.14, 1.23, 18.49], [-8.08, 0.08, 20.05], [-8.18, 2.36, 21.54], [-10.04, 5.79, 6.62], [-8.04, 4.63, 8.01], [-10.05, 3.47, 9.39], [-10.03, 5.79, 12.09], [-8.03, 4.63, 13.29], [-8.03, 6.95, 14.76], [-10.03, 5.79, 15.96], [-7.94, 4.67, 18.57], [-10.05, 3.51, 19.76], [-9.85, 5.79, 21.11], [-4.02, 2.31, 6.62], [-2.02, 1.15, 8.01], [-4.02, -0.0, 9.39], [-4.01, 2.32, 12.09], [-2.01, 1.16, 13.29], [-2.01, 3.48, 14.76], [-4.01, 2.32, 15.96], [-1.85, 1.08, 18.61], [-4.04, 0.02, 19.61], [-4.07, 2.12, 21.24], [-6.03, 5.79, 6.62], [-4.02, 4.63, 8.01], [-6.03, 3.47, 9.39], [-6.02, 5.79, 12.09], [-4.01, 4.63, 13.29], [-4.01, 6.95, 14.76], [-6.02, 5.79, 15.96], [-4.2, 4.7, 18.66], [-6.12, 3.47, 20.09], [-6.11, 5.77, 22.06], [-6.03, -1.16, 6.62], [-6.03, 8.11, 8.01], [-8.04, 6.95, 9.39], [-6.02, -1.16, 12.09], [-6.02, 8.11, 13.29], [-4.01, -0.0, 14.76], [-6.02, -1.16, 15.96], [-5.87, 8.04, 18.6], [-8.0, 7.07, 19.77], [-5.9, -1.0, 21.22], [-10.04, -1.16, 6.62], [-8.04, -2.32, 8.01], [-2.02, 10.42, 9.39], [-10.03, -1.16, 12.09], [-8.03, -2.32, 13.29], [-8.03, -0.0, 14.76], [-10.03, -1.16, 15.96], [-8.17, -2.19, 18.64], [-12.03, 6.94, 20.16], [-10.03, -1.03, 22.07], [-2.02, 5.79, 6.62], [-10.04, 1.15, 8.01], [-2.02, 3.47, 9.39], [-2.01, 5.79, 12.09], [-10.03, 1.16, 13.29], [-10.03, 3.48, 14.76], [-2.01, 5.79, 15.96], [-10.03, 1.09, 18.55], [-2.09, 3.42, 19.76], [-1.91, 5.66, 21.1], [-4.02, 9.26, 6.62], [-2.02, 8.11, 8.01], [-4.02, 6.95, 9.39], [-4.01, 9.27, 12.09], [-2.01, 8.11, 13.29], [-2.01, 10.43, 14.76], [-4.01, 9.27, 15.96], [-2.07, 8.16, 18.48], [-4.0, 6.97, 20.15], [-3.85, 9.18, 21.72], [-1.41, 0.1, 36.58], [-4.76, 8.21, 36.58], [-7.68, -0.93, 35.48], [-7.2, 8.07, 35.48], [-5.09, 0.68, 35.44], [-2.99, -0.53, 34.42], [-7.19, 1.89, 34.41], [-4.43, 1.83, 32.99], [-5.76, -0.47, 32.99], [-8.45, -0.48, 33.01], [-6.43, 7.62, 33.01], [-7.21, 1.9, 31.54], [-2.97, -0.54, 31.54], [-5.1, 0.67, 30.61], [-7.22, 8.08, 30.52], [-7.65, -0.93, 30.52], [-4.76, 8.21, 29.44], [-1.42, 0.1, 29.43], [-6.3, 1.38, 28.37], [-3.88, -0.03, 28.35], [-6.38, -1.57, 28.27], [-6.32, 7.56, 27.3], [-8.54, -0.43, 27.32], [-5.78, -0.51, 25.77], [-4.4, 1.85, 25.79], [-7.1, 1.84, 25.91], [-3.1, -0.49, 25.83], [-8.51, -0.32, 24.44], [-6.3, 7.63, 24.41], [-6.69, -2.01, 23.54], [-3.9, -0.0, 23.35], [-6.25, 1.55, 23.46], [-8.77, 1.26, 36.58], [-10.11, -1.06, 36.58], [-5.0, 3.71, 35.48], [-2.51, 2.27, 35.48], [-2.41, 5.32, 35.44], [-10.35, 0.63, 34.42], [-4.52, 6.52, 34.41], [-1.76, 6.46, 32.99], [-3.08, 4.16, 32.99], [-5.78, 4.15, 33.01], [-1.75, 1.83, 33.01], [-4.54, 6.54, 31.54], [-10.33, 0.62, 31.54], [-2.42, 5.31, 30.61], [-2.54, 2.29, 30.52], [-4.98, 3.71, 30.52], [-10.11, -1.06, 29.44], [-8.77, 1.26, 29.43], [-3.65, 6.02, 28.36], [-1.19, 4.6, 28.37], [-3.79, 2.91, 28.28], [-1.64, 1.77, 27.3], [-5.85, 4.23, 27.34], [-3.08, 4.17, 26.0], [-1.73, 6.47, 25.94], [-4.43, 6.48, 25.84], [-10.43, 0.64, 25.91], [-5.91, 4.2, 24.47], [-1.68, 1.71, 24.42], [-3.6, 3.35, 23.54], [-1.19, 4.68, 23.53], [-3.59, 6.16, 23.39], [-6.09, 5.89, 36.58], [-7.43, 3.57, 36.58], [-2.32, 8.34, 35.48], [-9.87, 3.43, 35.48], [-9.77, 6.48, 35.44], [-7.68, 5.26, 34.42], [-9.87, -2.75, 34.41], [-9.11, 7.62, 32.99], [-10.44, 5.32, 32.99], [-3.1, 8.79, 33.01], [-9.1, 2.99, 33.01], [-9.89, -2.73, 31.54], [-7.66, 5.25, 31.54], [-9.78, 6.47, 30.61], [-9.9, 3.45, 30.52], [-2.3, 8.34, 30.52], [-7.44, 3.58, 29.44], [-6.1, 5.9, 29.43], [-11.01, 7.19, 28.36], [-8.55, 5.77, 28.38], [-11.12, 4.15, 28.3], [-9.0, 2.93, 27.33], [-3.21, 8.86, 27.33], [-10.45, 5.3, 25.93], [-9.12, 7.61, 26.0], [-9.79, -2.79, 25.84], [-7.75, 5.29, 25.93], [-3.21, 8.85, 24.41], [-8.92, 2.87, 24.35], [-11.08, 4.11, 23.53], [-8.63, 5.7, 23.54], [-11.11, 7.04, 23.4]], "relaxed_positions_A": [[-8.04, 2.31, 6.62], [-6.03, 1.15, 8.01], [-8.04, -0.0, 9.39], [-8.03, 2.32, 12.09], [-6.02, 1.16, 13.29], [-6.02, 3.48, 14.76], [-8.03, 2.32, 15.96], [-5.97, 1.13, 18.52], [-8.07, 0.09, 19.94], [-8.12, 2.38, 21.42], [-10.04, 5.79, 6.62], [-8.04, 4.63, 8.01], [-10.05, 3.47, 9.39], [-10.03, 5.79, 12.09], [-8.03, 4.63, 13.29], [-8.03, 6.95, 14.76], [-10.03, 5.79, 15.96], [-7.95, 4.7, 18.52], [-10.06, 3.5, 19.75], [-9.88, 5.81, 21.11], [-4.02, 2.31, 6.62], [-2.02, 1.15, 8.01], [-4.02, -0.0, 9.39], [-4.01, 2.32, 12.09], [-2.01, 1.16, 13.29], [-2.01, 3.48, 14.76], [-4.01, 2.32, 15.96], [-1.92, 1.08, 18.64], [-3.97, -0.02, 19.92], [-4.12, 2.27, 21.3], [-6.03, 5.79, 6.62], [-4.02, 4.63, 8.01], [-6.03, 3.47, 9.39], [-6.02, 5.79, 12.09], [-4.01, 4.63, 13.29], [-4.01, 6.95, 14.76], [-6.02, 5.79, 15.96], [-4.21, 4.71, 18.6], [-6.11, 3.47, 19.94], [-6.25, 5.84, 22.22], [-6.03, -1.16, 6.62], [-6.03, 8.11, 8.01], [-8.04, 6.95, 9.39], [-6.02, -1.16, 12.09], [-6.02, 8.11, 13.29], [-4.01, 0.0, 14.76], [-6.02, -1.16, 15.96], [-5.89, 8.08, 18.64], [-8.01, 7.06, 19.79], [-6.03, -1.03, 21.28], [-10.04, -1.16, 6.62], [-8.04, -2.32, 8.01], [-2.02, 10.42, 9.39], [-10.03, -1.16, 12.09], [-8.03, -2.32, 13.29], [-8.03, 0.0, 14.76], [-10.03, -1.16, 15.96], [-8.18, -2.18, 18.6], [-12.02, 6.91, 20.04], [-10.15, -0.94, 22.23], [-2.02, 5.79, 6.62], [-10.04, 1.15, 8.01], [-2.02, 3.47, 9.39], [-2.01, 5.79, 12.09], [-10.03, 1.16, 13.29], [-10.03, 3.48, 14.76], [-2.01, 5.79, 15.96], [-10.05, 1.07, 18.52], [-2.08, 3.42, 19.79], [-1.93, 5.66, 21.11], [-4.02, 9.26, 6.62], [-2.02, 8.11, 8.01], [-4.02, 6.95, 9.39], [-4.01, 9.27, 12.09], [-2.01, 8.11, 13.29], [-2.01, 10.43, 14.76], [-4.01, 9.27, 15.96], [-2.0, 8.11, 18.38], [-3.97, 6.96, 20.05], [-3.88, 9.2, 21.59], [-1.5, 0.13, 36.66], [-4.84, 8.24, 36.66], [-7.76, -0.89, 35.56], [-7.28, 8.1, 35.56], [-5.18, 0.72, 35.52], [-3.08, -0.5, 34.5], [-7.28, 1.92, 34.49], [-4.52, 1.86, 33.07], [-5.84, -0.44, 33.08], [-8.54, -0.45, 33.09], [-6.52, 7.66, 33.09], [-7.3, 1.94, 31.62], [-3.06, -0.51, 31.62], [-5.18, 0.71, 30.69], [-7.31, 8.12, 30.6], [-7.74, -0.9, 30.6], [-4.85, 8.24, 29.52], [-1.5, 0.13, 29.52], [-6.4, 1.42, 28.46], [-3.95, 0.0, 28.43], [-6.44, -1.48, 28.35], [-6.41, 7.6, 27.38], [-8.64, -0.4, 27.41], [-5.86, -0.47, 25.87], [-4.49, 1.89, 25.87], [-7.16, 1.87, 26.01], [-3.19, -0.44, 25.91], [-8.58, -0.22, 24.53], [-6.37, 7.71, 24.49], [-6.79, -1.98, 23.67], [-3.92, -0.02, 23.4], [-6.49, 1.47, 23.55], [-8.86, 1.29, 36.66], [-10.2, -1.03, 36.66], [-5.09, 3.74, 35.56], [-2.6, 2.31, 35.56], [-2.5, 5.35, 35.52], [-10.44, 0.66, 34.5], [-4.6, 6.55, 34.49], [-1.84, 6.5, 33.07], [-3.17, 4.2, 33.08], [-5.86, 4.19, 33.09], [-1.83, 1.86, 33.09], [-4.63, 6.57, 31.62], [-10.42, 0.65, 31.62], [-2.51, 5.34, 30.69], [-2.63, 2.32, 30.6], [-5.06, 3.74, 30.6], [-10.2, -1.02, 29.52], [-8.86, 1.29, 29.52], [-3.74, 6.08, 28.43], [-1.27, 4.64, 28.46], [-3.91, 2.9, 28.35], [-1.72, 1.81, 27.38], [-5.94, 4.27, 27.4], [-3.18, 4.21, 26.12], [-1.83, 6.51, 26.01], [-4.51, 6.51, 25.91], [-10.55, 0.67, 26.0], [-6.06, 4.14, 24.53], [-1.8, 1.71, 24.5], [-3.65, 3.45, 23.67], [-1.25, 4.79, 23.62], [-3.67, 6.24, 23.44], [-6.18, 5.92, 36.66], [-7.52, 3.6, 36.66], [-2.41, 8.38, 35.56], [-9.96, 3.47, 35.56], [-9.86, 6.51, 35.52], [-7.76, 5.29, 34.5], [-9.95, -2.71, 34.49], [-9.2, 7.65, 33.07], [-10.53, 5.36, 33.08], [-3.19, 8.82, 33.09], [-9.19, 3.02, 33.09], [-9.98, -2.7, 31.62], [-7.74, 5.28, 31.62], [-9.86, 6.5, 30.69], [-9.98, 3.48, 30.6], [-2.39, 8.37, 30.6], [-7.52, 3.61, 29.52], [-6.18, 5.93, 29.52], [-11.12, 7.21, 28.43], [-8.63, 5.78, 28.46], [-11.21, 4.2, 28.35], [-9.09, 2.97, 27.41], [-3.31, 8.9, 27.38], [-10.53, 5.34, 26.0], [-9.22, 7.65, 26.12], [-9.87, -2.78, 25.91], [-7.83, 5.38, 25.99], [-3.37, 8.93, 24.37], [-8.97, 2.89, 24.41], [-11.17, 4.16, 23.65], [-8.76, 5.69, 23.62], [-11.22, 7.06, 23.45]], "largest_force_eV_per_A": 0.065}, "run_times": ["structure search with the learned potential PET-MAD and D3 (176 atoms): 417 s on 16 vCPUs (AMD EPYC).", "r²SCAN+rVV10 relaxation of a slab in our DFT code, 7 runs (80 to 176 atoms): 52 to 1,008 s each on 16 vCPUs (AMD EPYC, Intel Xeon).", "r²SCAN+rVV10 single point of a slab in our DFT code, 3 runs (176 atoms): 321 to 998 s each on 60 vCPUs (AMD EPYC, Intel Xeon).", "r²SCAN+rVV10 single point of a slab in our DFT code, 4 runs (80 to 96 atoms): 57 to 408 s each on 16 vCPUs (AMD EPYC, Intel Xeon)."]}